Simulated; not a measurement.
{"title": "The residual resistivity of NiAl (CsCl type) with Zn on sites of Al, 25.0 for each 100 of all its sites, which is 50% of its Al sites", "composition, at.%": {"Ni": 50.0, "Al": 25.0, "Zn": 25.0}, "the perfect crystal": "NiAl (CsCl type), Pm-3m (221)", "series": ["The residual resistivity of NiAl (CsCl type) with Zn on sites of Al", "The residual resistivity of NiAl (CsCl type) with defects, about 25 for each 100 of all the crystal's sites", "The residual resistivity of aluminides with Zn on sites of Al, about 25 for each 100 of all the crystal's sites"], "method": "The Kubo–Greenwood formula, summed by our own script on the levels and velocities of plane-wave PAW DFT in VASP 6.6.1, in r²SCAN, PBEsol and LDA, all on structures that PBEsol relaxed at 400 eV on 2×2×2 k-points. Each method has one self-consistent run on each cell, on 8 other inequivalent k-points, at 400 eV, with a Gaussian smearing of 0.1 eV and the PBE PAW datasets Al, Ni and Zn. These cells have no spin, since PBEsol, begun with parallel moments, had kept none over 0.15 μB by the end of its relaxation, though its iterations can lose weak ones. A periodic cell conducts perfectly by itself, so each one's conductivity, as a mean over directions, was summed with an added scattering rate η of 0.1 to 0.5 eV (a Lorentzian's half width), and fitted to 1/(ρ + aη) + cη. The result is the cells' mean ρ, and the extrapolation is our own. The atoms are at rest, so it leaves out phonons, as well as grain boundaries, surfaces, spin–orbit coupling and localisation beyond the cell.", "structures found by": "Three supercells of different shapes each had 106 Ni and 106 Al sites. In each, 53 random Al atoms were replaced by Zn. Each cell was shaken and relaxed on the learned potential PET-MAD, and PBEsol then relaxed its atoms and its cell. The disorder is frozen in, and wasn't annealed. We didn't calculate whether the crystal would hold so much, or would hold it in this form, so a real film may instead have other defects, clusters or a second phase.", "our tests": "We compared about 680 of our results with about 3 defects for each 100 sites, in PBEsol, with the dilute limit by another method and program, which they needn't match exactly. In hosts with ample carriers, about 530 defects with no spin gave a median of 0.99 times that limit, with four fifths between 0.78 and 1.22 times, and all between 0.3 and 2.5. Another 70 weak scatterers, whose limit is under 5 µΩ·cm, gave 0.8 to 2.3 times, and 34 that were run with spin 0.2 to 1.9. In semimetals and other hosts with few carriers, 46 gave 0.1 to 3.3 times. That leaves out the cases that we call unresolved and ten whose guests lay in another place, and no larger amount was compared. The functionals share these errors, so their spread is no bound on them.", "lab check": "This method narrowly passed its lab check on crystals. r²SCAN (or PBEsol, for three with moments) was off by a factor of 1.32 on average, where our limit for passing is 1.35, against the measured residual resistivities of 21 crystals with 2 to 26% of vacancies or solutes. It gave 0.6 to 1.3 times the measured value, but 3.5 times for one nitride whose perfect crystal is unstable. It put in the right order all ten pairs that differ only in amount, and whose measured values differ by over 20%. None had interstitials or exchanged atoms, and none was of NiAl, TiN, Ru, Mo, Rh or Ir.", "results": {"r²SCAN": {"the residual resistivity, in µΩ·cm": 5.6, "the same from each cell alone, µΩ·cm": [6.0, 5.7, 5.1], "the same from η of 0.2 to 0.6 eV, µΩ·cm": 6.3, "the same for the perfect crystal, which should give zero, µΩ·cm": 0.3, "states at the Fermi level, per eV and atom": 0.48, "the perfect crystal's states there": 0.38}, "PBEsol": {"the residual resistivity, in µΩ·cm": 5.4, "the same from each cell alone, µΩ·cm": [5.9, 5.3, 4.9], "the same from η of 0.2 to 0.6 eV, µΩ·cm": 6.0, "the same for the perfect crystal, which should give zero, µΩ·cm": 0.3, "states at the Fermi level, per eV and atom": 0.48, "the perfect crystal's states there": 0.39}, "LDA": {"the residual resistivity, in µΩ·cm": 5.3, "the same from each cell alone, µΩ·cm": [5.8, 5.2, 4.8], "the same from η of 0.2 to 0.6 eV, µΩ·cm": 5.9, "the same for the perfect crystal, which should give zero, µΩ·cm": 0.3, "states at the Fermi level, per eV and atom": 0.47, "the perfect crystal's states there": 0.39}}, "the methods' range, as % of their mean": 6, "the resistivity over the number of defects for each 100 of all the sites, µΩ·cm": {"r²SCAN": 0.22, "PBEsol": 0.22, "LDA": 0.21}, "each element's rough share of the states at the Fermi level within the atoms' spheres, in r²SCAN, %": {"Ni": 89, "Al": 3, "Zn": 7}, "the relaxed cells, in PBEsol": {"density, g/cm³": 7.52, "the perfect crystal's density, g/cm³": 6.1, "swelling over the perfect crystal with as many sites, % by volume (unsure by 0.5 points or more)": -0.8, "the largest principal strain of any cell against the perfect crystal, at equal volumes, % (unsure by up to 2 points)": 0.2, "rms move of the atoms from their sites, Å": 0.02, "shortest and typical distance from an atom of the first element to the nearest of the second, Å": {"Al–Al": [2.84, 2.86], "Al–Zn": [2.83, 2.84], "Al–Ni": [2.44, 2.45], "Zn–Zn": [2.82, 2.83], "Zn–Ni": [2.46, 2.47], "Ni–Ni": [2.76, 2.82]}}, "the first cell": {"vectors, Å": [[-0.004, -11.396, 5.696], [2.853, -5.702, -11.403], [14.253, 2.853, 2.846]], "atoms, Å": [["Al", 4.29, -9.97, -7.12], ["Al", 4.28, -12.81, -1.44], ["Al", 4.28, -7.13, -7.14], ["Al", 4.29, -7.14, -4.28], ["Al", 4.27, -7.12, -1.43], ["Al", 4.28, -7.13, 1.43], ["Al", 4.28, -4.27, -7.13], ["Al", 4.27, -4.28, -4.27], ["Al", 4.29, -4.27, 1.42], ["Al", 4.27, -12.81, 1.43], ["Al", 4.27, -1.42, 1.41], ["Al", 7.12, -12.82, -4.29], ["Al", 7.13, -12.82, -1.43], ["Al", 7.11, -9.96, 1.43], ["Al", 7.14, -7.12, -7.12], ["Al", 7.12, -7.13, 4.26], ["Al", 9.99, -12.83, -4.27], ["Al", 7.14, -4.29, -4.29], ["Al", 7.12, -4.27, -1.42], ["Al", 7.12, -4.26, 4.26], ["Al", 7.14, -12.82, 1.43], ["Al", 9.97, -9.97, -4.27], ["Al", 9.97, -9.97, 1.42], ["Al", 9.97, -7.12, -4.29], ["Al", 9.98, -7.14, -1.42], ["Al", 9.98, -4.28, -7.13], ["Al", 9.99, -4.28, -1.43], ["Al", 9.96, -1.42, -1.43], ["Al", 12.83, -9.97, -4.29], ["Al", 12.81, -9.97, -1.43], ["Al", 12.82, -9.97, 1.43], ["Al", 12.82, -7.13, 1.41], ["Al", 12.82, -7.13, 4.27], ["Al", 12.81, -7.12, 7.13], ["Al", 12.83, -4.27, 1.41], ["Al", 12.83, -4.27, 4.27], ["Al", 15.68, -9.97, -4.28], ["Al", 12.83, -1.43, -4.29], ["Al", 12.83, -1.42, -1.43], ["Al", 12.81, -1.42, 1.42], ["Al", 12.81, -1.41, 4.27], ["Al", 12.82, 1.43, 1.42], ["Al", 15.69, -9.98, -1.43], ["Al", 15.68, -9.97, 1.43], ["Al", 15.66, -7.12, -4.28], ["Al", 15.68, -7.12, -1.42], ["Al", 1.43, -9.97, 4.27], ["Al", 15.67, -4.26, -4.29], ["Al", 15.67, -4.26, -1.42], ["Al", 4.29, -12.82, -7.13], ["Al", 1.43, -4.29, -1.44], ["Al", 1.42, -4.27, 1.42], ["Al", 1.43, -1.42, -1.42], ["Ni", 17.09, -8.53, -5.7], ["Ni", 14.25, -8.54, 8.51], ["Ni", 2.85, -14.24, -5.74], ["Ni", 2.85, -14.23, -2.83], ["Ni", 2.83, -11.4, -5.72], ["Ni", 2.82, -11.41, -2.85], ["Ni", 2.86, -11.42, -0.01], ["Ni", 2.83, -11.41, 2.85], ["Ni", 2.85, -8.57, -8.54], ["Ni", 2.84, -8.54, -5.71], ["Ni", 2.85, -8.53, -2.87], ["Ni", 2.88, -8.53, 0.0], ["Ni", 2.84, -8.54, 2.85], ["Ni", 2.86, -5.7, -8.53], ["Ni", 2.88, -5.72, -5.7], ["Ni", 2.86, -5.71, -2.87], ["Ni", 2.86, -5.69, 0.01], ["Ni", 2.84, -5.69, 2.83], ["Ni", 2.89, -2.83, -5.71], ["Ni", 2.84, -2.84, -2.86], ["Ni", 2.83, -2.86, 0.01], ["Ni", 2.85, 0.0, -0.01], ["Ni", 5.69, -14.24, -5.72], ["Ni", 5.7, -14.22, -2.84], ["Ni", 5.69, -11.41, -5.71], ["Ni", 5.72, -11.42, -2.84], ["Ni", 5.72, -11.42, 0.01], ["Ni", 5.71, -11.4, 2.82], ["Ni", 5.71, -8.55, -8.56], ["Ni", 5.68, -8.53, -5.73], ["Ni", 5.68, -8.54, -2.84], ["Ni", 5.69, -8.53, 0.01], ["Ni", 5.71, -8.54, 2.84], ["Ni", 5.71, -8.52, 5.7], ["Ni", 5.71, -5.72, -8.54], ["Ni", 5.68, -5.7, -5.7], ["Ni", 5.7, -5.69, -2.86], ["Ni", 5.68, -5.7, 0.0], ["Ni", 5.71, -5.7, 2.84], ["Ni", 5.69, -2.84, -5.69], ["Ni", 5.72, -2.86, -2.89], ["Ni", 5.7, -2.85, 0.01], ["Ni", 5.68, -2.84, 2.84], ["Ni", 5.69, -0.01, 0.01], ["Ni", 8.55, -14.23, -2.86], ["Ni", 8.58, -11.41, -5.7], ["Ni", 8.54, -11.42, -2.88], ["Ni", 8.52, -11.39, 0.02], ["Ni", 8.55, -11.39, 2.83], ["Ni", 8.57, -8.55, -5.71], ["Ni", 8.58, -8.54, -2.86], ["Ni", 8.56, -8.56, 0.01], ["Ni", 8.54, -8.55, 2.84], ["Ni", 8.53, -8.53, 5.69], ["Ni", 8.54, -5.71, -8.56], ["Ni", 8.56, -5.7, -5.71], ["Ni", 8.56, -5.69, -2.85], ["Ni", 8.57, -5.69, -0.04], ["Ni", 8.53, -5.69, 2.87], ["Ni", 8.54, -2.85, -5.71], ["Ni", 8.54, -2.87, -2.84], ["Ni", 8.56, -2.86, -0.03], ["Ni", 8.55, -2.86, 2.85], ["Ni", 8.56, -0.01, -0.01], ["Ni", 11.38, -14.25, -2.85], ["Ni", 11.37, -11.39, -5.7], ["Ni", 11.4, -11.38, -2.88], ["Ni", 11.42, -11.38, 0.02], ["Ni", 11.4, -11.41, 2.84], ["Ni", 11.39, -8.57, -5.69], ["Ni", 11.39, -8.56, -2.87], ["Ni", 11.4, -8.56, 0.01], ["Ni", 11.41, -8.54, 2.83], ["Ni", 11.42, -8.53, 5.7], ["Ni", 11.4, -5.69, -8.55], ["Ni", 11.39, -5.7, -5.71], ["Ni", 11.37, -5.72, -2.85], ["Ni", 11.4, -5.7, -0.01], ["Ni", 11.44, -5.7, 2.84], ["Ni", 11.43, -5.69, 5.7], ["Ni", 11.41, -2.85, -5.72], ["Ni", 11.4, -2.83, -2.83], ["Ni", 11.41, -2.84, -0.02], ["Ni", 11.43, -2.85, 2.84], ["Ni", 11.41, -0.02, -0.01], ["Ni", 11.42, 0.0, 2.84], ["Ni", 14.27, -14.25, -2.87], ["Ni", 14.26, -11.36, -2.86], ["Ni", 14.24, -11.37, 0.0], ["Ni", 14.22, -11.4, 2.82], ["Ni", 14.28, -8.56, -5.7], ["Ni", 14.27, -8.57, -2.85], ["Ni", 14.26, -8.57, -0.01], ["Ni", 14.23, -8.54, 2.83], ["Ni", 14.24, -8.54, 5.72], ["Ni", 14.27, -5.71, -5.7], ["Ni", 14.3, -5.69, -2.86], ["Ni", 14.25, -5.7, -0.01], ["Ni", 14.2, -5.7, 2.84], ["Ni", 14.23, -5.7, 5.71], ["Ni", 14.25, -2.85, -5.69], ["Ni", 14.25, -2.85, -2.86], ["Ni", 14.24, -2.84, 0.0], ["Ni", 14.22, -2.82, 2.84], ["Ni", 14.24, -0.01, 0.03], ["Ni", 14.25, -0.02, 2.82], ["Zn", 4.28, -15.67, -4.28], ["Zn", 4.27, -12.82, -4.28], ["Zn", 4.28, -9.98, -4.27], ["Zn", 4.27, -9.98, -1.43], ["Zn", 4.27, -9.97, 1.42], ["Zn", 4.28, -9.97, 4.27], ["Zn", 4.27, -7.12, 4.27], ["Zn", 4.28, -4.26, -1.43], ["Zn", 7.13, -9.99, -7.12], ["Zn", 4.29, -1.43, -1.43], ["Zn", 7.12, -15.67, -4.28], ["Zn", 7.12, -9.96, -4.29], ["Zn", 7.13, -9.96, -1.43], ["Zn", 7.12, -9.98, 4.28], ["Zn", 7.13, -7.13, -4.27], ["Zn", 7.13, -7.13, -1.43], ["Zn", 7.14, -7.11, 1.41], ["Zn", 7.13, -4.27, -7.14], ["Zn", 7.14, -4.27, 1.42], ["Zn", 7.12, -1.42, -1.42], ["Zn", 7.14, -1.42, 1.42], ["Zn", 9.99, -7.13, -7.14], ["Zn", 7.13, 1.42, 1.42], ["Zn", 9.98, -12.8, -1.42], ["Zn", 9.96, -9.99, -1.43], ["Zn", 9.98, -9.96, 4.28], ["Zn", 9.97, -7.11, 1.43], ["Zn", 9.98, -7.11, 4.27], ["Zn", 12.83, -12.82, -4.28], ["Zn", 9.99, -4.26, -4.28], ["Zn", 9.97, -4.27, 1.43], ["Zn", 9.98, -4.27, 4.27], ["Zn", 9.98, -1.44, -4.29], ["Zn", 9.97, -1.43, 1.43], ["Zn", 12.82, -7.13, -7.13], ["Zn", 9.97, 1.43, 1.42], ["Zn", 12.83, -12.82, -1.44], ["Zn", 12.82, -9.97, 4.27], ["Zn", 12.83, -7.12, -4.27], ["Zn", 12.83, -7.12, -1.44], ["Zn", 12.84, -4.27, -7.13], ["Zn", 12.82, -4.28, -4.28], ["Zn", 12.83, -4.29, -1.44], ["Zn", 15.69, -4.27, -7.13], ["Zn", 15.68, -12.82, -1.43], ["Zn", 1.41, -12.83, 1.42], ["Zn", 1.43, -9.96, -1.42], ["Zn", 1.43, -9.97, 1.41], ["Zn", 1.42, -7.13, -1.41], ["Zn", 1.41, -7.13, 1.41], ["Zn", 15.68, -1.42, -4.27], ["Zn", 1.43, -4.27, -4.29], ["Zn", 4.26, -7.12, -9.98]]}, "run_times": ["relaxations with the learned potential PET-MAD, and not DFT, 4 runs (212 atoms): 25 to 32 s each on 4 vCPUs (AMD EPYC).", "PBEsol test for moments, in VASP, 4 runs (212 atoms): 1,815 to 2,983 s each on 32 vCPUs (AMD EPYC).", "PBEsol relaxation, in VASP, 4 runs (212 atoms): 535 to 1,829 s each on 32 vCPUs (AMD EPYC, Intel Xeon).", "r²SCAN single point with optical matrix elements, in VASP, 6 runs (212 atoms): 2,941 to 5,867 s each on 32 vCPUs (AMD EPYC, Intel Xeon).", "PBEsol single point with optical matrix elements, in VASP, 6 runs (212 atoms): 1,692 to 3,792 s each on 32 vCPUs (AMD EPYC, Intel Xeon).", "LDA single point with optical matrix elements, in VASP, 6 runs (212 atoms): 1,559 to 5,289 s each on 32 vCPUs (AMD EPYC)."]}